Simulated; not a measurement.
{"formula": "C13H16O4", "space_group": "P-1", "property": "Bader charges", "method": {"name": "r²SCAN+rVV10, with Bader's analysis of the density", "program": "our DFT code", "known_error": "In our tests on over 100 crystals, our DFT code's and VASP's mean charges of an element differed by 0.01 e in the median, and by about 0.3 e at most, in perchlorates, where our DFT code's match a calculation with all the electrons."}, "notes": ["Sites are numbered by element in the order of the structure's list, and are given only where an element's atoms differ by 0.05 e or more.", "A Bader charge is not an oxidation state: in a salt it's usually smaller, and in an alloy it also counts how the atoms share the space.", "Our own script averages the atoms' charges, and gives any maximum of the density on a bond between two like atoms of a non-metal or metalloid to those atoms.", "The remaining notes are on the crystal's structure and ground state.", "In a crystal of molecules, the gap in r²SCAN+rVV10 was typically 35 to 45% narrower than by G₀W₀ in our tests."], "structure": {"cell": {"a": 7.465, "b": 8.074, "c": 10.933, "alpha": 104.93, "beta": 97.76, "gamma": 113.43}, "sites": [["C", "2i", 0.0395, 0.2475, 0.2606], ["C", "2i", 0.0339, 0.2959, 0.9382], ["C", "2i", 0.0181, 0.3411, 0.6792], ["C", "2i", 0.0334, 0.7933, 0.8752], ["C", "2i", 0.0745, 0.8692, 0.678], ["C", "2i", 0.2087, 0.4378, 0.9093], ["C", "2i", 0.2032, 0.4618, 0.7928], ["C", "2i", 0.2216, 0.9479, 0.9455], ["C", "2i", 0.2642, 0.0243, 0.7486], ["C", "2i", 0.3368, 0.0619, 0.8821], ["C", "2i", 0.382, 0.6027, 0.7658], ["C", "2i", 0.392, 0.1455, 0.6841], ["C", "2i", 0.4289, 0.1866, 0.4806], ["H", "2i", -0.0013, 0.1473, 0.8825], ["H", "2i", -0.0105, 0.5852, 0.3909], ["H", "2i", 0.0158, 0.837, 0.5743], ["H", "2i", 0.0218, 0.2076, 0.6267], ["H", "2i", 0.1222, 0.6996, 0.2905], ["H", "2i", 0.1042, 0.6863, 0.0838], ["H", "2i", 0.2743, 0.4827, 0.2815], ["H", "2i", 0.2795, 0.9784, 0.0492], ["H", "2i", 0.346, 0.5186, 0.9898], ["H", "2i", 0.3535, 0.7209, 0.7525], ["H", "2i", 0.3501, 0.1004, 0.3779], ["H", "2i", 0.408, 0.5348, 0.6742], ["H", "2i", 0.4186, 0.8008, 0.4953], ["H", "2i", 0.4842, 0.1804, 0.9358], ["H", "2i", 0.4367, 0.3289, 0.5006], ["H", "2i", 0.5205, 0.6615, 0.8443], ["O", "2i", 0.0929, 0.3276, 0.0758], ["O", "2i", 0.2192, 0.3986, 0.3314], ["O", "2i", 0.3083, 0.0864, 0.5544], ["O", "2i", 0.4419, 0.7172, 0.2599]], "relaxed_in": "r²SCAN+rVV10", "starting_structure": "a measured one from the Crystallography Open Database"}, "values": {"mean_charges_e": {"C": 0.26, "H": 0.09, "O": -1.19}, "charges_of_unlike_sites_e": {"C1": 0.57, "C2": 0.44, "C3": -0.04, "C4": 0.55, "C5": -0.01, "C6": -0.06, "C7": -0.01, "C8": -0.02, "C9": -0.01, "C10": -0.02, "C11": -0.02, "C12": 1.59, "C13": 0.43, "H1": 0.04, "H2": 0.02, "H3": 0.09, "H4": 0.03, "H5": 0.04, "H6": 0.06, "H7": 0.64, "H8": 0.06, "H9": 0.06, "H10": 0.02, "H11": 0.05, "H12": 0.01, "H13": 0.07, "H14": 0.08, "H15": 0.07, "H16": 0.02, "O1": -1.16, "O2": -1.21, "O3": -1.16, "O4": -1.25}, "mean_basin_volumes_Å3": {"C": 9.3, "H": 6.1, "O": 14.8}}, "ground_state": {"method": "r²SCAN+rVV10", "program": "our DFT code", "energy_above_hull_meV_per_atom": 186, "magnetic_order": "none"}, "notes_on_the_results": {"notes": ["The remaining notes are on the crystal's structure and ground state.", "Its volume ends 10% smaller than in the measured structure from which it began. The calculation leaves out thermal and zero-point expansion."]}, "run_times": {"this_property": ["Our DFT code, r²SCAN+rVV10 single point with Bader charges (66 atoms, 75 k-points): 30 s on 16 vCPUs (AMD EPYC)."]}}